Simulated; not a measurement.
{"formula": "CsNpVO6", "space_group": "Imma", "property": "effective masses", "method": {"name": "r²SCAN without spin–orbit coupling or phonons, as the bare bands' conductivity masses, averaged over each edge's carriers at 300 K", "program": "The DFT code and BoltzTraP2 26.3.1"}, "notes": ["A carrier's mass is the harmonic mean over directions.", "The distance to the next band is the least at one k-point, among the states within 0.1 eV of the edge.", "The moments are held in their order, which a real crystal may have lost at 300 K. Another order, even of nearly the same energy, can halve or double a heavy mass.", "Values are capped at 50 mₑ. A heavier mass is only rough, and the interpolation's noise can make it far too light.", "In reality an actinide's 5f bands are much changed by spin–orbit coupling and by correlation, which are left out, so the figures for any edge that is made of them are only a rough guide.", "The remaining notes are on the crystal's structure and ground state.", "A partly filled 5f shell has several states in r²SCAN, and a calculation can end in one that is up to 0.1 eV per atom above the lowest, with another gap and another ranking of the magnetic orders.", "The ground state's moments on neptunium are the spins alone, without the orbital moments that spin–orbit coupling brings. The real moments on neptunium, and their order, may be quite different, or they may vanish.", "r²SCAN puts the filled 5f levels of neptunium too high and the empty ones too low, so the real gap may be much wider than r²SCAN's, as it was by 1.5 to 2 eV in our tests of three dioxides.", "With spin–orbit coupling a gap in r²SCAN is usually too narrow, so it needn't be nearer the real one than the gap without.", "r²SCAN can choose the wrong magnetic order, or give one to a crystal that really has none."], "caution": "Some of these results are doubtful; see the notes after them.", "values": {"electron_mass_mₑ": 0.85, "electron_masses_by_direction_mₑ": {"along a": 0.51, "along c": 1.0, "along b": 1.8}, "electron_density_of_states_mass_mₑ": 2.4, "effective_density_of_conduction_states_at_300_K_per_cm3": 9.1e+19, "distance_to_the_next_conduction_band_of_its_spin_eV": 0.0, "hole_mass_mₑ": "over 50", "hole_masses_by_direction_mₑ": {"along a": "over 50", "along b": "over 50", "along c": "over 50"}, "hole_density_of_states_mass_mₑ": 40, "effective_density_of_valence_states_at_300_K_per_cm3": 6.4e+21, "distance_to_the_next_valence_band_of_its_spin_eV": 0.0}, "structure": {"cell": {"a": 7.05, "b": 7.725, "c": 10.42}, "sites": [["Cs", "4e", 0, 0.25, 0.6117], ["Np", "4a", 0, 0, 0], ["V", "4c", 0.25, 0.25, 0.25], ["O", "4e", 0, 0.25, 0.2944], ["O", "4e", 0, 0.25, 0.9189], ["O", "16j", 0.2018, 0.0759, 0.1272]], "relaxed_in": "r²SCAN", "starting_structure": "a calculated one from the Alexandria database"}, "ground_state": {"method": "r²SCAN", "program": "dft", "energy_above_hull_meV_per_atom": 71, "magnetic_order": "antiferromagnetic"}, "notes_on_the_results": {"notes": ["Holes: 4400 mₑ along a, 12000 along b and 13000 along c, with a harmonic mean of 7700. Their density-of-states mass, with all bands and valleys, is 40.2 mₑ. Two bands of one spin meet at the edge, to within 5 meV.", "HSE06 puts a band edge in another valley, so the masses may differ from these.", "The gap of these bands, 0.90 eV, is well under HSE06's, 1.94, so their edges may be other states than the real ones, or have other shapes.", "The magnetic cell is twice as large as the crystal's primitive cell. That folds the bands, so the next band can be the same one, brought from another wavevector.", "The remaining notes are on the crystal's structure and ground state.", "The ground state's band edges weren't searched for again with spin–orbit coupling, so its gap with that may be too wide."], "on_the_method": {"known_error": "We have no test on magnets or on bands as narrow as its holes', whose masses depend strongly on the functional, and whose real carriers often hop as small polarons."}}, "run_times": {"this_property": ["r²SCAN single point with band energies, 8 runs (36 atoms, 72 k-points, spin-polarised): from 28 s (bands at 26 k-points) to 15 min (bands at 249 k-points) on 16 vCPUs, summing to 28 min.", "BoltzTraP2, band interpolation and Boltzmann transport (36 atoms, 22 bands, 571 irreducible k-points): 17 s on 4 vCPUs (Intel Xeon).", "Together these used 7.4 vCPU-hours."]}}